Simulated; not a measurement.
{"formula": "YTaRh2Sb2", "space_group": "Pmn2_1", "property": "spin–orbit splittings at the band edges", "method": {"name": "r²SCAN with spin–orbit coupling", "program": "dft", "known_error": "In our tests on 11 semiconductors with no atom heavier than tellurium, r²SCAN's split-off energies were typically 5% under the measured ones (in Carrier and Wei, arXiv:cond-mat/0403409), while its gaps are usually too narrow, and its spin splittings have had only one test against measurement (Sakano et al., arXiv:1205.3005)."}, "notes": ["The bands, and so the gap, were made self-consistent with spin–orbit coupling, with no atom moved.", "Coordinates of k are in the reciprocal axes of the conventional cell.", "The remaining notes are on the crystal's structure and ground state.", "With spin–orbit coupling a gap in r²SCAN is usually too narrow, so it needn't be nearer the real one than the gap without."], "caution": "The crystal's structure or ground state is in some doubt; see the notes after the results.", "structure": {"cell": {"a": 4.467, "b": 8.98, "c": 6.334}, "sites": [["Y", "2a", 0, 0.123, 0], ["Ta", "2a", 0, 0.6198, 0.0126], ["Rh", "2a", 0, 0.3917, 0.2735], ["Rh", "2a", 0, 0.8479, 0.2332], ["Sb", "2a", 0, 0.1309, 0.4958], ["Sb", "2a", 0, 0.6245, 0.5222]], "relaxed_in": "r²SCAN", "starting_structure": "a calculated one from the Open Quantum Materials Database"}, "values": {"r²SCAN_gap_without_the_coupling_eV": 0.97, "r²SCAN_gap_with_the_coupling_eV": 0.85, "valence_top_at": "near k = (0, 0.08, 0)", "conduction_bottom_at": "near k = (0.46, 0, 0)", "valence_spin_splitting_meV": 13, "valence_spin_splitting_coefficient_α_eV_Å": 0.13, "conduction_spin_splitting_meV": 69, "conduction_spin_splitting_coefficient_α_eV_Å": 0.59}, "ground_state": {"method": "r²SCAN", "program": "dft", "energy_above_hull_meV_per_atom": 0, "magnetic_order": "none"}, "notes_on_the_results": {"notes": ["Without the coupling, neither edge is a threefold level that lies clear of the other bands, so no split-off energy is given.", "Spins at the valence edge: the band's two branches lie 13 meV apart. The edge lies 0.058 Å⁻¹ from Γ, where time reversal makes them meet, and 3.5 meV higher than the band there. Near Γ they part by 2αk, with a linear coefficient α of 0.13 eV Å along [0 1 0], 0.07 along [1 0 0], and next to nothing at right angles to both. The spins turn the opposite way to k as k goes round the point, in Dresselhaus's pattern. Their component along any one axis makes up at most 76% of their squared length, with each direction of k weighted by its splitting squared. Rashba's pattern makes up 7% of the spins' squared length, with the same weights.", "Spins at the conduction edge: the band's two branches lie 69 meV apart. The edge lies 0.059 Å⁻¹ from the zone-boundary point k = (0.5, 0, 0), where time reversal makes them meet, and 20 meV lower than the band there. Near that point they part by 2αk, with a linear coefficient α of 0.59 eV Å along [1 0 0] and next to nothing across it. The spins keep mostly to one axis, along [0 1 0]. Their component along it makes up 100% of their squared length, with each direction of k weighted by its splitting squared. Rashba's pattern makes up 50% of the spins' squared length, with the same weights.", "The remaining notes are on the crystal's structure and ground state.", "Without spin–orbit coupling, a narrow gap in r²SCAN of a compound of Sb, Te, Hg or Tl can be too wide as well as too narrow."]}, "run_times": {"this_property": ["r²SCAN+SOC single point with band energies (12 atoms, 60 k-points, with a search for the band edges over many further k-points): 63 s on 16 vCPUs (AMD EPYC)."]}}